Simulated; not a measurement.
{"formula": "Tb3InS6", "space_group": "Pnnm", "property": "elastic stiffness", "method": {"name": "r²SCAN, from the stresses under strains of about 1% with the atoms relaxed, at 0 K", "program": "our DFT code", "known_error": "In our tests of r²SCAN on semiconductors and insulators without moments, the bulk modulus was typically 6% from the measured one (167 crystals), and the shear modulus 4%, mostly too high (57)."}, "notes": ["The constants are the independent ones, in Voigt's notation, with x along a and y in the plane of a and b.", "The first three moduli are a polycrystal's, as Hill's means of Reuss's and Voigt's bounds, and they give the sound speeds and the Debye temperature. The hydrostatic bulk modulus is a single crystal's, in the limit of zero pressure. The minimum conductivity is Cahill's estimate of what vibrations alone would carry in the same solid fully disordered, at high temperature, and isn't the crystal's.", "An elastically stable crystal can still have unstable vibrations.", "With 4f held in the core, any softening from those electrons' order or their response to a strain is left out. In our tests on 19 such crystals of trivalent lanthanides, eight of them elements, the bulk modulus was typically 4% from the measured one.", "The remaining notes are on the crystal's structure and ground state.", "Tb is calculated as trivalent, with its 4f electrons held in the core, so their moment and levels are left out. Its PAW file is pslibrary's, regenerated with an added f projector that was set by agreement with VASP.", "The gap in r²SCAN is typically 20 to 30% too narrow, by our tests."], "values": {"bulk_modulus_GPa": 86.8, "shear_modulus_GPa": 42.2, "young_modulus_GPa": 109, "poisson_ratio": 0.29, "elastically_stable": true, "elastic_constants_GPa": {"C11": 130, "C12": 68.9, "C13": 51.0, "C22": 149, "C23": 52.6, "C33": 159, "C44": 43.0, "C55": 41.7, "C66": 39.6}, "density_g_per_cm3": 6.05, "hydrostatic_bulk_modulus_GPa": 86.7, "bulk_modulus_bounds_GPa": [86.7, 87.0], "shear_modulus_bounds_GPa": [41.7, 42.6], "universal_anisotropy_index": 0.1, "bulk_over_shear_modulus": 2.06, "young_moduli_along_x_y_z_GPa": [93.2, 108, 133], "linear_compressibilities_along_x_y_z_per_TPa": [4.45, 3.31, 3.78], "longitudinal_sound_speed_km_per_s": 4.86, "transverse_sound_speed_km_per_s": 2.64, "mean_sound_speed_km_per_s": 2.94, "debye_temperature_K": 315, "minimum_lattice_thermal_conductivity_W_per_m_K": 0.73}, "structure": {"cell": {"a": 13.525, "b": 16.493, "c": 3.856}, "sites": [["Tb", "4g", 0.2489, 0.1068, 0], ["Tb", "4g", 0.3106, 0.8539, 0], ["Tb", "4g", 0.4606, 0.2759, 0], ["In", "2a", 0, 0, 0], ["In", "2c", 0, 0.5, 0], ["S", "4g", 0.1122, 0.2536, 0], ["S", "4g", 0.1118, 0.8829, 0], ["S", "4g", 0.182, 0.7132, 0], ["S", "4g", 0.1917, 0.4796, 0], ["S", "4g", 0.4041, 0.5859, 0], ["S", "4g", 0.4798, 0.1046, 0]], "relaxed_in": "r²SCAN", "starting_structure": "a calculated one from the Materials Project"}, "ground_state": {"method": "r²SCAN", "program": "our DFT code", "energy_above_hull_meV_per_atom": 0, "magnetic_order_without_4f_moments": "none"}, "notes_on_the_results": {"notes": ["The remaining notes are on the crystal's structure and ground state.", "The crystal's relaxation began in space group P2_12_12 with 40 atoms in the primitive cell, and ended within 0.03 Å of the higher symmetry of space group Pnnm."]}, "run_times": {"this_property": ["Our DFT code, r²SCAN relaxation in a fixed cell for the elastic constants, 7 runs (40 atoms, 24 k-points): from 62 s (5 steps) to 2.2 min (4 steps) on 16 vCPUs, summing to 11 min."]}}